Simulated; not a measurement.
{"formula": "V5Zn2", "space_group": "I4/mmm", "property": "magnetic moments under pressure", "method": {"name": "r²SCAN, from cells of slightly less and more volume with the shape and atoms relaxed, at 0 K", "program": "dft", "known_error": "In our tests of r²SCAN on three strongly magnetic metals, the net moment's fall with pressure was within 12% of the measured one in two of them, but three times too small in YFe₂, and in 29 crystals whose d ln m/d ln V was 1 or more, another meta-GGA found no magnetic order in half, and typically differed by a factor of two in the rest."}, "notes": ["r²SCAN can give V, Cr or Mn moments that are too large, or that the real metal lacks, and may then make it far too soft. In one test, on ten metals in which a third or more of the atoms were of those elements and had at least 1 μB, three bulk moduli were 24 to 43% below the measured ones, and the rest within 18%.", "The remaining notes are on the crystal's structure and ground state.", "r²SCAN can give a metal moments that are too large, or that the real one lacks, and can choose the wrong order.", "r²SCAN's large moments on V made several metals' volumes over 5% too large in our tests."], "caution": "The crystal's structure or ground state is in some doubt; see the notes after the results.", "values": {"log_moment_slope_with_log_volume": 2.01, "hydrostatic_bulk_modulus_GPa": 131}, "structure": {"cell": {"a": 3.04, "c": 21.13}, "sites": [["V", "2a", 0, 0, 0], ["V", "4e", 0, 0, 0.1356], ["V", "4e", 0, 0, 0.4292], ["Zn", "4e", 0, 0, 0.2856]], "relaxed_in": "r²SCAN", "starting_structure": "a calculated one from the Alexandria database"}, "ground_state": {"method": "r²SCAN", "program": "dft", "energy_above_hull_meV_per_atom": 27, "magnetic_order": "antiferromagnetic"}, "notes_on_the_results": {"notes": ["With 2% less and more volume (steps of 0.02 in ln V), and the shape and atoms relaxed, in the same magnetic order, the pressure changes by +2.73 and −2.51 GPa, which is a bulk modulus of 131 GPa. Each 1% of volume changes a by 0.28% and c by 0.43%.", "The integral of the spin density's size, which is 0.89 μB per atom, changes by −4.13% when squeezed and by +3.93% when stretched, so d ln m/d ln V is 2.01.", "The remaining notes are on the crystal's structure and ground state.", "In its magnetic order, a distortion strains the crystal by up to 0.2%, which is averaged out in the structure that is given."]}, "run_times": {"this_property": ["r²SCAN relaxation in a fixed cell, 6 runs (14 atoms, 480 k-points, spin-polarised): from 29 s (1 step) to 46 s (4 steps) on 16 vCPUs (AMD EPYC), summing to 3.6 min."]}}